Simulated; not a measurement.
{"formula": "SrO", "space_group": "Fm-3m", "property": "the elastic constants, and the bulk, shear and Young's moduli, in a hybrid", "method": {"name": "small strains in a hybrid, starting from the crystal as relaxed in PBE0", "program": "dft", "run_in": "PBE0", "as_run": ["The DFT code strained the relaxed crystal in PBE0. Its stresses are corrected for a coarse k-mesh by runs of r²SCAN."], "in_general": "The crystal is strained slightly along each independent direction, in the hybrid that relaxed it and its own magnetic order. Each cell's atoms are relaxed on a coarse k-mesh, and r²SCAN's change of stress on a fine one corrects for that, except in a magnetic or correlated insulator, or where a strain nearly closes r²SCAN's gap. The moduli are Hill's means at 0 K. The DFT code relaxes the crystal and each strained cell's atoms, and gives the stresses. Our own scripts combine them and fit the constants."}, "notes": ["The DFT code strained the relaxed crystal in PBE0. Its stresses are corrected for a coarse k-mesh by runs of r²SCAN."], "values": {"bulk_modulus_in_GPa": 93, "shear_modulus_in_GPa": 60, "Young's_modulus_in_GPa": 147}, "structure": {"cell": {"a": 5.153}, "sites": [["Sr", "4a", 0, 0, 0], ["O", "4b", 0.5, 0.5, 0.5]], "relaxed_in": "PBE0", "starting_structure": "a measured one from the Crystallography Open Database"}, "notes_on_the_results": {"notes": ["Elastic constants in GPa (atoms relaxed under strains of about 1%): C₁₁ = 177, C₁₂ = 51.3, C₄₄ = 57.4.", "A polycrystal, by Hill's mean: bulk modulus 93.2 GPa, shear modulus 59.6 GPa, Young's modulus 147 GPa, Poisson's ratio 0.24.", "Held at the hybrid's lattice and not its own, and with its atoms relaxed, r²SCAN gives a bulk modulus of 95.5 GPa and a shear modulus of 60.5 GPa."]}, "run_times": {"this_calculation": ["r²SCAN relaxation in a fixed cell for the elastic constants, 3 runs (2 atoms, 8×8×8 k-mesh, 1 step): 1 to 2 s each on 4 vCPUs (AMD EPYC), summing to 5 s.", "PBE0 relaxation in a fixed cell for the elastic constants, 2 runs (2 atoms, 5×5×5 k-mesh, 1 step): 3 s each on 16 vCPUs (AMD EPYC).", "r²SCAN single point for the elastic constants, 4 runs (2 atoms): from 1 s (5×5×5 k-mesh) to 1 s (8×8×8 k-mesh) on 4 vCPUs (AMD EPYC), summing to 4 s.", "Together these used 2.2 vCPU-minutes."]}}